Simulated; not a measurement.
{"formula": "Cu4GeS4", "space_group": "P2_1/c", "property": "refractive index and optical absorption", "method": {"name": "r²SCAN by independent particles, moved to HSE06's gap, without excitons, local fields, phonons or spin–orbit coupling", "program": "dft", "known_error": "In our tests on 54 crystals with direct gaps over 1.2 eV, it missed the refractive index measured below the gap by 3% on average, while Abbe numbers were about a quarter too high, and absorption near the edge was often only half the measured."}, "notes": ["The onsets share the error of HSE06's gap. In our tests on 80 compounds of Cu or Ag, HSE06 missed the measured gap by 0.35 eV on average, and was usually too narrow.", "The remaining notes are on the crystal's structure and ground state.", "r²SCAN puts Cu's and Ag's filled d levels too high, so such a compound's gap is typically 0.6 to 1.1 eV too narrow, and can close."], "caution": "Some of these results are doubtful; see the notes after them.", "values": {"refractive_index_at_long_wavelengths": 2.92, "electronic_permittivity": 8.52, "refractive_index_at_589_nm": 3.24, "refractive_index_at_589_nm_by_polarisation": {"at 30° from c": 3.16, "along b": 3.28, "at 40° from a": 3.29}, "birefringence_at_long_wavelengths": 0.044, "birefringence_at_589_nm": 0.137, "abbe_number": null, "onset_of_direct_absorption_at_1_per_μm_eV": 1.45, "onset_above_band_gap_eV": 0.07, "onset_of_direct_absorption_at_10_per_μm_eV": 2.44, "direct_absorption_at_589_nm_per_μm": 7.6, "efficiency_of_an_ideal_solar_cell_0.5_μm_thick_by_direct_absorption_percent": 30.9}, "structure": {"cell": {"a": 9.756, "b": 13.091, "c": 9.962, "beta": 100.54}, "sites": [["Cu", "4e", 0.0667, 0.1591, 0.0687], ["Cu", "4e", 0.1668, 0.1371, 0.4253], ["Cu", "4e", 0.1817, 0.6564, 0.1787], ["Cu", "4e", 0.2347, 0.5889, 0.4955], ["Cu", "4e", 0.3011, 0.1581, 0.8187], ["Cu", "4e", 0.3402, 0.6825, 0.7208], ["Cu", "4e", 0.3867, 0.0469, 0.5295], ["Cu", "4e", 0.417, 0.6859, 0.9877], ["Ge", "4e", 0.0514, 0.5871, 0.8081], ["Ge", "4e", 0.4389, 0.0873, 0.1828], ["S", "4e", 0.0036, 0.0772, 0.2524], ["S", "4e", 0.1061, 0.6743, 0.6258], ["S", "4e", 0.127, 0.1751, 0.6334], ["S", "4e", 0.2339, 0.5844, 0.9891], ["S", "4e", 0.2576, 0.0825, 0.0093], ["S", "4e", 0.3688, 0.6701, 0.3626], ["S", "4e", 0.3813, 0.1746, 0.3652], ["S", "4e", 0.4868, 0.0711, 0.7474]], "relaxed_in": "r²SCAN", "starting_structure": "a calculated one from the Materials Project"}, "ground_state": {"method": "r²SCAN", "program": "dft", "energy_above_hull_meV_per_atom": 55, "magnetic_order": "none"}, "notes_on_the_results": {"notes": ["Every transition is moved up by 0.83 eV, which makes the least direct gap 1.38 eV, as in HSE06. That is also its band gap.", "The transition across r²SCAN's least direct gap, at Γ, is weak: its Kane energy 2|p|²/m is 0.90 eV, as a mean over polarisations. The first transition at that point whose mean Kane energy is 1 eV or more lies 0.20 eV higher.", "Some polarisation reaches 1 per μm at 1.39 eV, and at 1.59 eV all of them do, a spread of 0.20 eV. The first polarisation lies at 34° from a and the last at 43° from c, 89° apart.", "Up to 8 eV, the mean ε₂, smoothed by 0.1 eV, has a peak of 8.9 at 4.3 eV.", "Light of 589 nm lies above the direct gap, so the index there is the real part of a complex one, which we haven't tested and which can change fast with the wavelength. The mean index rises by 0.1453 from 656 to 486 nm, for an Abbe number of 15.4, which doesn't count, since the crystal absorbs at or near those wavelengths.", "Sunlight (AM1.5G) offers 33.8 mA/cm² above the band gap of 1.38 eV, of which a film 500 nm thick on a mirror, with no reflection at its front, absorbs 31.2. With only the radiative loss of a perfect absorber with that gap, a film's efficiency would be 30.9%. That is as uncertain as the absorption near the edge.", "The shift exceeds the gap that it corrects, so the strength of the absorption near the edge is uncertain."]}, "run_times": {"this_property": ["HSE06 single point with band energies (72 atoms, 4 k-points, bands at 1 k-point): 59 s on 32 vCPUs (AMD EPYC).", "r²SCAN single point with independent-particle optics (72 atoms, 36 k-points, 18-point k-mesh for the optics, 704 bands, k·p interpolation between the k-points): 3.1 min on 16 vCPUs (AMD EPYC).", "r²SCAN single point with independent-particle optics (72 atoms, 36 k-points, 1 k-point for the optics, 96 empty bands): 2.1 min on 16 vCPUs (AMD EPYC).", "Together these used 1.9 vCPU-hours."]}}